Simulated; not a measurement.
{"subject": "A step of wet etching: the Si–Si bond of SiHF₂–SiH₃, attacked in water by H₃O⁺ (hydrolysis), with 3 further water molecules", "context": "The cluster is a free molecule that stands for one site of silicon, with no lattice to hold it. The etchant is met in acid baths. Clusters and etchants are crossed systematically, so this needn't be a workable etch, and one step's rate isn't a film's etch rate.", "cluster_smiles": "F[SiH:1](F)[SiH3:2]", "etchant_smiles": "[OH3+:3]", "numbered_atoms": "1 is the centre, 2 leaves it, and 3 or an atom like it attacks. Protons on N, O, S and halogens are free to move, so the names are of the starting forms.", "total_charge": 1, "method": {"search": "A learned potential (OrbMol-v2), with a correction for the solvent that we fitted to DFT, searched at random for the complexes, intermediates and saddles, with protons passing directly or by way of the other molecules. It kept only paths on which the named etchant breaks the named bond, though a water may bind the centre too, and which leave the cluster's other bonds whole. So an attack by another of the molecules, on another bond or on a capping group may be faster. Most of that search ran on a quicker network that we taught to copy the potential, which then refined the lowest. All structures are closed shells, so no path by way of radicals, or of the solid's own electrons and holes, was searched.", "structures_and_vibrations": "B3LYP-D4 in PySCF, in a C-PCM continuum of water with SMD's radii (but at least 2 Å for metals), then converged the lowest candidates, followed each saddle downhill to both its ends by relaxations in short steps, and gave the vibrations, by differences of its forces. Its basis is def2-SVP on H to F, and def2-TZVP on heavier atoms without the main groups' f functions, with diffuse functions on N, chalcogens and halogens. Every structure, vibration and energy here is from DFT or beyond. ", "energies": "Final energies are single points by PySCF, in the def2-TZVPD basis with density fitting, in SMD's continuum of water at 25 °C, with SMD18's radii for Br and I and at least 2 Å for each metal. Elements past Kr have def2's scalar-relativistic core potentials, and there is no other relativity, no spin–orbit coupling and no counterpoise correction. The second continuum is C-PCM, with 1.2 times the van der Waals radii (1.32 Å for H, and at least 2.4 Å for metals) and no surface tensions. The values in a vacuum are on the same structures. There most ions with two or more negative charges don't bind their last electrons, which only the basis holds in. CCSD(T) is a composite estimate of its basis limit in a vacuum, with ωB97M-V's solvation energy added: Hartree–Fock in quadruple zeta, MP2's correlation extrapolated from triple and quadruple zeta (both by PySCF), and Psi4's DLPNO-CCSD(T) less its local MP2 in triple zeta, with its normal cut-offs, but for a tight one on pairs and looser ones on triples. The bases are jun-cc-pV(n+d)Z for H, B to F and Al to Cl, cc-pwCVnZ for the d block, and aug-cc-pwCVnZ less its highest diffuse shell for the heavier p block, with core potentials from Cu on. The d block's outer cores and the heavier p block's d shells are correlated, and other cores are frozen. On 14 small reactions of ours, the local approximation was 0.014 eV (0.6% of their mean size) from canonical CCSD(T) on average, and at most 0.04 eV (3%), and bound every complex a little too weakly.", "charges_and_bond_orders": "Charges, Wiberg's bond orders (both in intrinsic atomic orbitals) and frontier levels are ωB97M-V's in SMD. Atoms are numbered by their lines in that point's own structure, and angles are in degrees.", "free_energies": "A free energy adds to each method's energy the zero-point and thermal terms of a rigid rotor and harmonic oscillator, with Grimme's free-rotor entropy for soft modes, at 1 mol/L. Each state is the lowest arrangement that was found for it, with no symmetry number or entropy of conformers, so values are for one bond. Changes of conformer and of hydrogen bonds, the moves of protons away from an intermediate's centre or within the reactants' and products' complexes, and a metal's uptake of water are all taken to be fast.", "barriers_and_rates": "The barrier is the largest rise in free energy along the path, from the separate reactants, their complex, or any intermediate that is reached before that rise's top. B3LYP-D4, with estimated thermal terms, judges which minima off the path are so reached. But where such a minimum seemed deep enough to raise the barrier, and its way in lay within about 30 kJ/mol of that top, ωB97M-V at 25 °C settles it for all methods. Every method's barrier is along the path that is lowest by ωB97M-V, which needn't be its own lowest. Rates are Eyring's, with no tunnelling or recrossing. The continuum is that of pure water at 25 °C at every temperature, which is a rough stand-in for a hot or concentrated bath, and its own entropy is counted in the energy. Bringing molecules together costs a gas's entropy here, so a barrier from the separate reactants probably grows too fast with temperature, by roughly 15 kJ/mol in 100 K, and these rates give no reliable activation energy."}, "known_errors": "These calculations missed their check against measurements, in every method. On 31 measured rates of molecules in water, ωB97M-V's barriers are 13 kJ/mol (17%) off on average, which is over a hundredfold in rate. It orders 49 of 53 clearly different pairs of molecules' rates rightly, but its differences are about as far off as the measured ones are large. Against 19 etch rates of Si, Ge and their compounds, each taken as one site's barrier, it's 27 kJ/mol (30%) off, and orders only 16 of 21 clear pairs rightly, so it doesn't predict selectivities. Its 22 activation energies are 30 kJ/mol (51%) too low on average. No molecule tested an oxidation, fluoride's attack on Si, or any bond of Si or Ge but Si–O, and nothing tested HfO₂, ZrO₂, a low-k film or any III–V compound but AlN. For Si–Si and Si–H bonds, ωB97M-V's barriers are 4 kJ/mol (5%) off on average against five etch rates of silicon, in baths with no oxidant. H₃O⁺ has to stay beside the bond, and one of its own few waters attacks, so its barrier is probably higher than in a bath. Water's own path also runs in such a bath, so a barrier above water's doesn't mean that this etchant slows the step. In our own tests, three new searches in place of the one, with an earlier and less thorough way of following them up, moved 102 barriers by 4 kJ/mol (6%) on average, 13 of them by over 10, and by at most 26. Converging and vibrating the structures again in a triple-zeta basis on every atom moved 21 smaller cases' barriers by 1.2 kJ/mol (1.4%) on average, and by at most 4. The forces leave out the grid's response. Adding it, on a finer grid, moved 34 structures' free energies by 0.3 kJ/mol on average (0.4% of a typical barrier), and by at most 3.", "separate_reactants": {"about": "The zero of every level is the cluster alone at 1 mol/L, and the etchant together with its waters at 1 mol/L, each in the continuum.", "cluster": {"centre": "Si2", "centre's_charge": 1.35, "centre's_neighbours": [{"atoms": "Si2–Si4", "group": "SiH₃, which leaves", "length_ang": 2.346, "bond_order": 0.95, "charge": 0.35}, {"atoms": "Si2–F1", "group": "F", "length_ang": 1.621, "bond_order": 0.63, "charge": -0.59, "hydrogen_bonds_accepted": 0, "angle_from_the_leaving_atom": 110}, {"atoms": "Si2–F3", "group": "F", "length_ang": 1.621, "bond_order": 0.63, "charge": -0.59, "hydrogen_bonds_accepted": 0, "angle_from_the_leaving_atom": 109}, {"atoms": "Si2–H5", "group": "H", "length_ang": 1.476, "bond_order": 0.89, "charge": -0.18, "angle_from_the_leaving_atom": 119}], "highest_filled_eV": -10.514, "lowest_empty_eV": 1.002}, "etchant_with_its_waters": {"molecules": "H₃O⁺ + 3 H₂O", "highest_filled_eV": -12.24, "imaginary_modes_counted_as_real_per_cm": ["30i"]}}, "mechanism": "associative: the centre takes a new group, and the bond breaks afterwards", "lowest_path_found": [{"point": "the reactants' complex", "molecules": "Si₂H₄F₂ + H₃O⁺ + 3 H₂O", "free_energy_at_25_C_kJ_per_mol": {"ωB97M-V": 34.7, "PBE0-D3(BJ)": 34.9, "r²SCAN-D4": 34.3, "LC-ωPBE-D3(BJ)": 36.5, "CCSD(T)": 37.7, "ωB97M-V in C-PCM": 40.2}, "energy_without_thermal_terms_by_ωB97M-V_kJ_per_mol": -23.9, "centre": "Si2", "centre's_charge": 1.32, "centre's_neighbours": [{"atoms": "Si2–Si4", "group": "SiH₃, which leaves", "length_ang": 2.348, "bond_order": 0.95, "charge": 0.35}, {"atoms": "Si2–F1", "group": "F", "length_ang": 1.63, "bond_order": 0.61, "charge": -0.58, "hydrogen_bonds_accepted": 1, "angle_from_the_leaving_atom": 111}, {"atoms": "Si2–F3", "group": "F", "length_ang": 1.629, "bond_order": 0.61, "charge": -0.59, "hydrogen_bonds_accepted": 0, "angle_from_the_leaving_atom": 108}, {"atoms": "Si2–H9", "group": "H", "length_ang": 1.472, "bond_order": 0.89, "charge": -0.17, "angle_from_the_leaving_atom": 121}]}, {"point": "saddle 1", "what": "Between the two ends of its descents, Si2–O8 forms and H21 moves from O8 to O6.", "unstable_mode_per_cm": "89i", "that_mode_mostly_changes": ["Si2–O8"], "free_energy_at_25_C_kJ_per_mol": {"ωB97M-V": 109.3, "PBE0-D3(BJ)": 109.7, "r²SCAN-D4": 105.9, "LC-ωPBE-D3(BJ)": 111.3, "CCSD(T)": 118.2, "ωB97M-V in C-PCM": 127.6}, "energy_without_thermal_terms_by_ωB97M-V_kJ_per_mol": 38.7, "centre": "Si2", "centre's_charge": 1.31, "centre's_neighbours": [{"atoms": "Si2–Si4", "group": "SiH₃, which leaves", "length_ang": 2.353, "bond_order": 0.93, "charge": 0.31}, {"atoms": "Si2–F1", "group": "F", "length_ang": 1.657, "bond_order": 0.57, "charge": -0.61, "hydrogen_bonds_accepted": 0, "angle_from_the_leaving_atom": 112}, {"atoms": "Si2–F3", "group": "F", "length_ang": 1.704, "bond_order": 0.51, "charge": -0.58, "hydrogen_bonds_accepted": 1, "angle_from_the_leaving_atom": 111}, {"atoms": "Si2–O8", "group": "OH₂", "length_ang": 1.987, "bond_order": 0.37, "charge": -0.7, "hydrogen_bonds_accepted": 0, "angle_from_the_leaving_atom": 96}, {"atoms": "Si2–H9", "group": "H", "length_ang": 1.497, "bond_order": 0.85, "charge": -0.23, "angle_from_the_leaving_atom": 107}], "other_changing_bonds": [{"atoms": "O6–H21", "length_ang": 1.56, "bond_order": 0.17}, {"atoms": "O8–H21", "length_ang": 1.022, "bond_order": 0.66}]}, {"point": "intermediate 1", "what": "an adduct", "molecules": "Si₂H₅OF₂⁻ + 2 H₃O⁺ + H₂O", "free_energy_at_25_C_kJ_per_mol": {"ωB97M-V": 72.5, "PBE0-D3(BJ)": 70.3, "r²SCAN-D4": 66.3, "LC-ωPBE-D3(BJ)": 70.9, "CCSD(T)": 86.3, "ωB97M-V in C-PCM": 95.7}, "energy_without_thermal_terms_by_ωB97M-V_kJ_per_mol": 2.6, "centre": "Si2", "centre's_charge": 1.31, "centre's_neighbours": [{"atoms": "Si2–Si4", "group": "SiH₃, which leaves", "length_ang": 2.354, "bond_order": 0.92, "charge": 0.3}, {"atoms": "Si2–F1", "group": "F", "length_ang": 1.836, "bond_order": 0.37, "charge": -0.61, "hydrogen_bonds_accepted": 1, "angle_from_the_leaving_atom": 89}, {"atoms": "Si2–F3", "group": "F", "length_ang": 1.721, "bond_order": 0.48, "charge": -0.66, "hydrogen_bonds_accepted": 0, "angle_from_the_leaving_atom": 95}, {"atoms": "Si2–O8", "group": "OH", "length_ang": 1.718, "bond_order": 0.62, "charge": -0.81, "hydrogen_bonds_accepted": 1, "angle_from_the_leaving_atom": 117}, {"atoms": "Si2–H9", "group": "H", "length_ang": 1.479, "bond_order": 0.87, "charge": -0.21, "angle_from_the_leaving_atom": 125}]}, {"point": "saddle 2", "what": "Between the two ends of its descents, Si2–Si4 breaks and H18 moves from O7 to Si4.", "unstable_mode_per_cm": "177i", "that_mode_mostly_changes": ["Si2–Si4", "Si4–H18"], "free_energy_at_25_C_kJ_per_mol": {"ωB97M-V": 150.7, "PBE0-D3(BJ)": 147.0, "r²SCAN-D4": 139.9, "LC-ωPBE-D3(BJ)": 163.2, "CCSD(T)": 164.9, "ωB97M-V in C-PCM": 182.1}, "energy_without_thermal_terms_by_ωB97M-V_kJ_per_mol": 81.4, "centre": "Si2", "centre's_charge": 1.65, "centre's_neighbours": [{"atoms": "Si2–Si4", "group": "SiH₃, which leaves", "length_ang": 2.918, "bond_order": 0.37, "charge": -0.13}, {"atoms": "Si2–F1", "group": "F", "length_ang": 1.641, "bond_order": 0.57, "charge": -0.61, "hydrogen_bonds_accepted": 0, "angle_from_the_leaving_atom": 169}, {"atoms": "Si2–F3", "group": "F", "length_ang": 1.618, "bond_order": 0.61, "charge": -0.58, "hydrogen_bonds_accepted": 0, "angle_from_the_leaving_atom": 89}, {"atoms": "Si2–O8", "group": "OH", "length_ang": 1.665, "bond_order": 0.7, "charge": -0.84, "hydrogen_bonds_accepted": 1, "angle_from_the_leaving_atom": 91}, {"atoms": "Si2–H9", "group": "H", "length_ang": 1.466, "bond_order": 0.83, "charge": -0.18, "angle_from_the_leaving_atom": 70}], "other_changing_bonds": [{"atoms": "Si4–H18", "length_ang": 2.261, "bond_order": 0.16}, {"atoms": "O7–H18", "length_ang": 1.032, "bond_order": 0.66}]}, {"point": "the products' complex", "molecules": "SiH₂OF₂ + SiH₄ + H₃O⁺ + 2 H₂O", "energy_without_thermal_terms_by_ωB97M-V_kJ_per_mol": -128.4, "centre": "Si2", "centre's_charge": 1.82, "centre's_neighbours": [{"atoms": "Si2–Si4", "group": "SiH₄, which leaves", "length_ang": 4.181, "bond_order": 0, "charge": 0.58}, {"atoms": "Si2–F1", "group": "F", "length_ang": 1.604, "bond_order": 0.64, "charge": -0.58, "hydrogen_bonds_accepted": 0}, {"atoms": "Si2–F3", "group": "F", "length_ang": 1.605, "bond_order": 0.64, "charge": -0.58, "hydrogen_bonds_accepted": 0}, {"atoms": "Si2–O8", "group": "OH", "length_ang": 1.61, "bond_order": 0.8, "charge": -0.89, "hydrogen_bonds_accepted": 1}, {"atoms": "Si2–H9", "group": "H", "length_ang": 1.457, "bond_order": 0.87, "charge": -0.19}]}], "barrier": {"range_over_the_methods_kJ_per_mol": 42.2, "that_range_as_percent_of_ωB97M-V's_barrier": 28, "by_ωB97M-V_it_runs": "from the separate reactants to saddle 2", "its_parts_by_ωB97M-V_kJ_per_mol": {"energy_in_a_vacuum": 229.8, "the_continuum": -148.3, "zero_point_energy": 10.8, "thermal_enthalpy": -6.2, "minus_T_times_entropy": 64.6}, "the_same_rise_by_the_structures'_B3LYP-D4_kJ_per_mol": 165.7}, "rates": [{"celsius": 25, "barrier_by_ωB97M-V_kJ_per_mol": 150.7, "log10_of_the_rate_per_second_with_1_mol_per_L_of_etchant": {"ωB97M-V": -13.6, "PBE0-D3(BJ)": -13.0, "r²SCAN-D4": -11.7, "LC-ωPBE-D3(BJ)": -15.8, "CCSD(T)": -16.1, "ωB97M-V in C-PCM": -19.1}, "log10_of_the_dilute_rate_constant_from_the_separate_reactants_by_ωB97M-V_L_per_mol_s": -13.6}, {"celsius": 80, "barrier_by_ωB97M-V_kJ_per_mol": 162.3, "log10_of_the_rate_per_second_with_1_mol_per_L_of_etchant": {"ωB97M-V": -11.1, "PBE0-D3(BJ)": -10.6, "r²SCAN-D4": -9.5, "LC-ωPBE-D3(BJ)": -13.0, "CCSD(T)": -13.2, "ωB97M-V in C-PCM": -15.8}}, {"celsius": 160, "barrier_by_ωB97M-V_kJ_per_mol": 179.0, "log10_of_the_rate_per_second_with_1_mol_per_L_of_etchant": {"ωB97M-V": -8.6, "PBE0-D3(BJ)": -8.2, "r²SCAN-D4": -7.3, "LC-ωPBE-D3(BJ)": -10.1, "CCSD(T)": -10.3, "ωB97M-V in C-PCM": -12.4}}], "another_path": {"mechanism": "direct: no adduct of the new group was found to lie on the path", "points": ["the reactants' complex", {"point": "saddle 3", "what": "Between the two ends of its descents, Si2–O6 forms, Si2–Si4 breaks, H13 moves from O7 to O5, H14 moves from O5 to Si4 and H16 moves from O6 to O8.", "unstable_mode_per_cm": "165i", "that_mode_mostly_changes": ["Si2–Si4", "Si4–H14"], "free_energy_at_25_C_kJ_per_mol": {"ωB97M-V": 154.1, "PBE0-D3(BJ)": 151.9, "r²SCAN-D4": 143.2, "LC-ωPBE-D3(BJ)": 165.8, "CCSD(T)": 167.7, "ωB97M-V in C-PCM": 186.5}, "energy_without_thermal_terms_by_ωB97M-V_kJ_per_mol": 96.6, "centre": "Si2", "centre's_charge": 1.68, "centre's_neighbours": [{"atoms": "Si2–Si4", "group": "SiH₃, which leaves", "length_ang": 2.988, "bond_order": 0.32, "charge": -0.15}, {"atoms": "Si2–F1", "group": "F", "length_ang": 1.612, "bond_order": 0.62, "charge": -0.58, "hydrogen_bonds_accepted": 0, "angle_from_the_leaving_atom": 89}, {"atoms": "Si2–F3", "group": "F", "length_ang": 1.633, "bond_order": 0.58, "charge": -0.61, "hydrogen_bonds_accepted": 0, "angle_from_the_leaving_atom": 169}, {"atoms": "Si2–O6", "group": "OH", "length_ang": 1.664, "bond_order": 0.69, "charge": -0.82, "hydrogen_bonds_accepted": 1, "angle_from_the_leaving_atom": 88}, {"atoms": "Si2–H9", "group": "H", "length_ang": 1.463, "bond_order": 0.84, "charge": -0.18, "angle_from_the_leaving_atom": 68}], "other_changing_bonds": [{"atoms": "Si4–H14", "length_ang": 2.245, "bond_order": 0.17}, {"atoms": "O5–H13", "length_ang": 1.067, "bond_order": 0.58}, {"atoms": "O5–H14", "length_ang": 1.032, "bond_order": 0.66}, {"atoms": "O6–H16", "length_ang": 1.446, "bond_order": 0.22}, {"atoms": "O7–H13", "length_ang": 1.424, "bond_order": 0.25}, {"atoms": "O8–H16", "length_ang": 1.054, "bond_order": 0.59}], "other_imaginary_modes_counted_as_real_per_cm": ["33i"]}, "the products' complex"], "barrier_at_25_C_kJ_per_mol": {"ωB97M-V": 154.1, "PBE0-D3(BJ)": 151.9, "r²SCAN-D4": 143.2, "LC-ωPBE-D3(BJ)": 165.8, "CCSD(T)": 167.7, "ωB97M-V in C-PCM": 186.5}}, "other_minima": [{"point": "intermediate 2", "what": "an adduct", "molecules": "Si₂H₆OF₂ + H₃O⁺ + 2 H₂O", "free_energy_at_25_C_kJ_per_mol": {"ωB97M-V": 46.4, "PBE0-D3(BJ)": 48.3, "r²SCAN-D4": 47.1, "LC-ωPBE-D3(BJ)": 49.9, "CCSD(T)": 52.6, "ωB97M-V in C-PCM": 56.0}, "energy_without_thermal_terms_by_ωB97M-V_kJ_per_mol": -15.3, "centre": "Si2", "centre's_charge": 1.3, "centre's_neighbours": [{"atoms": "Si2–Si4", "group": "SiH₃, which leaves", "length_ang": 2.341, "bond_order": 0.95, "charge": 0.35}, {"atoms": "Si2–F1", "group": "F", "length_ang": 1.639, "bond_order": 0.59, "charge": -0.57, "hydrogen_bonds_accepted": 1, "angle_from_the_leaving_atom": 114}, {"atoms": "Si2–F3", "group": "F", "length_ang": 1.648, "bond_order": 0.57, "charge": -0.61, "hydrogen_bonds_accepted": 0, "angle_from_the_leaving_atom": 104}, {"atoms": "Si2–O5", "group": "OH₂", "length_ang": 2.442, "bond_order": 0.17, "charge": -0.75, "hydrogen_bonds_accepted": 0, "angle_from_the_leaving_atom": 78}, {"atoms": "Si2–H9", "group": "H", "length_ang": 1.47, "bond_order": 0.89, "charge": -0.18, "angle_from_the_leaving_atom": 124}], "imaginary_modes_counted_as_real_per_cm": ["22i"]}], "net_reaction": {"about": "That bond's reaction with the neutral reagent, between separate molecules in the continuum with no explicit water, each at 1 mol/L but for water, which is pure. Against eight measured equilibria, ωB97M-V's net reactions are 28 kJ/mol (109%) too favourable for the four in which HF replaces a borate's OH, and 6 (47%) off on average for the rest.", "smiles": "F[SiH](F)[SiH3] + O >> O[SiH](F)F + [SiH4]", "free_energy_at_25_C_kJ_per_mol": {"ωB97M-V": -135.7, "PBE0-D3(BJ)": -116.3, "r²SCAN-D4": -131.2, "LC-ωPBE-D3(BJ)": -121.9, "CCSD(T)": -132.5, "ωB97M-V in C-PCM": -140.3}, "energy_without_thermal_terms_by_ωB97M-V_kJ_per_mol": -121.0}, "other_saddles_or_held_points": {"about": "These are the structures' own B3LYP-D4 energies, with no thermal terms, above the reactants' complex. None is on the paths above.", "list": [{"between": ["the reactants' complex", "intermediate 2"], "is_a_saddle": false, "energy_kJ_per_mol": 21.2, "changing_bonds_ang": ["Si–O 3.37"]}]}, "starts_in_the_search": 9166, "series": ["Si–SiH₃, with H or F on the centre, in which what changes is the number of F groups on the centre", "SiHF₂–SiH₃ with each etchant"], "structures_ang": {"the separate cluster": ["F 0.744 1.172 1.769", "Si -0.167 1.025 0.436", "F 0.447 2.118 -0.592", "Si 0.087 -1.126 -0.465", "H -1.520 1.492 0.795", "H -0.664 -1.192 -1.743", "H 1.530 -1.375 -0.700", "H -0.457 -2.113 0.500"], "the reactants' complex": ["F -0.893 2.207 0.612", "Si -0.312 1.598 2.008", "F -1.419 2.117 3.084", "Si -0.365 -0.749 2.001", "O 1.668 0.845 0.083", "O 0.289 -2.783 -1.697", "O -1.878 0.787 -1.699", "O 0.459 -0.230 -1.958", "H 0.918 2.335 2.343", "H 1.005 -1.268 2.235", "H -1.267 -1.216 3.083", "H -0.871 -1.219 0.690", "H 2.424 0.336 0.420", "H 2.043 1.703 -0.178", "H -2.153 1.339 -2.450", "H 1.111 -3.243 -1.935", "H 0.405 -1.245 -1.838", "H -1.768 1.403 -0.953", "H 0.118 -3.035 -0.775", "H 0.978 0.159 -1.177", "H -0.492 0.159 -1.900"], "saddle 1": ["F 2.535 1.761 1.492", "Si 1.772 1.399 0.066", "F 2.015 0.249 -1.168", "Si -0.425 2.242 0.007", "O -1.790 -1.498 -0.487", "O -1.027 -0.558 2.071", "O 0.193 -1.487 -2.025", "O 1.319 -0.262 1.058", "H 2.621 2.369 -0.695", "H -0.421 3.513 -0.765", "H -1.356 1.293 -0.657", "H -0.930 2.526 1.376", "H -2.233 -2.364 -0.518", "H -2.446 -0.860 -0.819", "H -0.631 -1.489 -1.360", "H -1.079 -1.219 2.778", "H -1.433 -0.979 1.282", "H 0.880 -0.834 -1.721", "H 0.603 -2.373 -2.020", "H 1.405 -1.090 0.555", "H 0.427 -0.339 1.551"], "intermediate 1": ["F -1.365 -0.901 -0.404", "Si -1.954 0.836 -0.327", "F -2.534 2.446 -0.141", "Si -0.351 1.390 -1.959", "O 0.761 -2.153 -0.657", "O 0.397 -0.408 2.398", "O 2.344 -0.601 0.626", "O -1.440 0.806 1.312", "H -3.306 0.307 -0.612", "H -0.485 0.523 -3.164", "H 1.018 1.161 -1.412", "H -0.425 2.807 -2.407", "H 0.974 -2.241 -1.605", "H 1.479 -1.570 -0.214", "H -0.129 -1.647 -0.571", "H 0.120 -1.320 2.602", "H 1.181 -0.465 1.767", "H 2.524 0.230 0.151", "H 3.206 -0.937 0.926", "H -1.594 1.637 1.791", "H -0.421 0.101 1.898"], "saddle 2": ["F -1.466 0.369 -2.638", "Si -0.042 0.319 -1.823", "F -0.131 -1.237 -1.386", "Si 2.709 0.360 -0.852", "O -1.579 -1.274 1.584", "O -2.560 0.981 0.805", "O 0.915 -0.627 1.676", "O -0.495 1.417 -0.656", "H 0.879 0.664 -2.910", "H 3.051 1.736 -1.365", "H 3.235 -0.527 -1.950", "H 3.755 0.171 0.225", "H -0.072 -0.915 1.612", "H -1.753 -1.983 0.940", "H -1.888 -1.613 2.443", "H -2.294 0.057 1.155", "H -3.383 0.892 0.287", "H 1.275 -0.324 0.757", "H 1.443 -1.399 1.961", "H 0.202 1.687 -0.035", "H -1.801 1.247 0.169"], "the products' complex": ["F 1.187 -1.288 -2.777", "Si -0.356 -0.945 -2.503", "F -0.808 -0.117 -3.801", "Si 1.290 -1.918 1.215", "O -0.679 1.952 1.851", "O -2.109 0.209 0.892", "O 1.042 1.857 -0.281", "O -0.501 -0.046 -1.175", "H -1.146 -2.166 -2.413", "H 0.972 -2.687 -0.013", "H 0.033 -1.568 1.919", "H 2.136 -2.750 2.106", "H -1.512 1.001 1.376", "H 0.005 2.054 1.142", "H -1.128 2.810 1.924", "H 2.024 -0.682 0.853", "H -2.085 -0.584 1.459", "H 1.160 2.642 -0.841", "H 1.939 1.541 -0.078", "H -1.597 -0.013 0.056", "H 0.132 0.697 -0.913"], "saddle 3": ["F -1.945 -0.316 0.888", "Si -0.807 -1.405 0.549", "F -0.567 -1.979 2.059", "Si -1.270 -0.932 -2.364", "O -1.038 1.980 -0.948", "O 0.719 -0.770 0.362", "O 0.300 2.318 1.125", "O 2.548 -0.454 2.037", "H -1.240 -2.618 -0.145", "H -1.326 -0.097 -3.625", "H -2.608 -1.626 -2.404", "H -0.340 -2.043 -2.790", "H -0.437 2.128 -0.079", "H -1.027 0.985 -1.223", "H -0.645 2.485 -1.685", "H 1.768 -0.613 1.346", "H 0.927 -0.347 -0.488", "H 0.754 3.177 1.139", "H 1.002 1.650 1.200", "H 3.068 -1.276 2.133", "H 2.164 -0.246 2.913"], "intermediate 2": ["F 1.204 -1.319 0.583", "Si 0.623 -0.799 2.025", "F 2.062 -0.578 2.796", "Si -0.327 1.339 1.974", "O -1.519 -1.202 0.924", "O 2.367 0.375 -1.345", "O -1.531 -0.625 -1.813", "O 0.181 1.261 -2.165", "H 0.055 -1.925 2.782", "H -1.490 1.360 2.896", "H -0.778 1.671 0.600", "H 0.662 2.355 2.421", "H -1.807 -2.122 1.035", "H -1.286 -1.409 -2.334", "H -0.071 2.007 -1.590", "H 2.153 -0.328 -0.704", "H 2.878 -0.055 -2.051", "H -1.550 -1.034 -0.046", "H -2.421 -0.384 -2.122", "H 1.116 0.892 -1.829", "H -0.521 0.522 -2.036"]}, "run_times": ["search by a learned potential (OrbMol-v2) plus a model of solvation, 2 runs (13 to 21 atoms): 310 to 1,192 s each on 16 vCPUs (AMD EPYC).", "convergence of saddles, with the descents to their ends, by B3LYP-D4 in C-PCM water, in PySCF, 5 runs (21 atoms): 289 to 834 s each on 8 vCPUs (AMD EPYC, Intel Xeon).", "relaxation of the lowest candidates by B3LYP-D4 in C-PCM water, in PySCF, 4 runs (21 atoms): 214 to 502 s each on 8 vCPUs (AMD EPYC, Intel Xeon).", "vibrations by B3LYP-D4 in C-PCM water, in PySCF, 7 runs (21 atoms): 333 to 488 s each on 16 vCPUs (AMD EPYC, Intel Xeon).", "def2-TZVPD single points in PySCF, in four functionals in SMD water, and in ωB97M-V also in C-PCM and a vacuum, 14 runs (3 to 21 atoms): 18 to 476 s each on 4 vCPUs (AMD EPYC, Intel Xeon).", "search by a learned potential (OrbMol-v2) plus a model of solvation, 4 runs (3 to 8 atoms): 10 to 119 s each on 4 vCPUs (AMD EPYC).", "relaxation of the lowest candidates by B3LYP-D4 in C-PCM water, in PySCF, 5 runs (3 to 13 atoms): 15 to 107 s each on 4 vCPUs (AMD EPYC).", "vibrations by B3LYP-D4 in C-PCM water, in PySCF, 5 runs (3 to 13 atoms): 7 to 149 s each on 4 vCPUs (AMD EPYC, Intel Xeon)."]}